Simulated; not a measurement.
{"material": "amorphous Al₈₈Zr₁₂ oxide", "family": "amorphous high-κ oxides", "design": {"base": "Al", "second": "Zr", "second_percent": 12, "third": null, "third_percent": 0, "fourth": null, "fourth_percent": 0, "nitrogen": 0}, "nominal_atomic_percent": {"Al": 34.38, "O": 60.94, "Zr": 4.69}, "method": "One cell of this glass, which learned potentials quenched from the melt and DFT then relaxed. One cell's values scatter about the glass's. Springs kept the hot anions from pairing. So fast a quench leaves more disorder than a real glass has, and the composition may really crystallise or unmix. VASP then calculated the cells in r²SCAN+rVV10 at one k-point, without spin. A cell counts as relaxed if no force is over 0.15 eV/Å. A learned potential proposes how the ions follow a strain or a field, and directions in which it slides are pinned. That can leave one cell's modulus a fifth too high. The moduli are Voigt's averages, an upper bound. Neighbours are counted within 1.32 times the cation's usual distance to its three nearest anions, and their means are over the cations. The mean bond length averages each kind of bond's median. The formation energy is from the elements' crystals and molecules, whose runs had their own cutoff and k-meshes, with no correction. The electrons' responses are plain r²SCAN's. The spectrum is of independent electrons on a finer mesh, with the empty bands raised by HSE06's shift. Tauc's line is fitted where α is 30,000 to 200,000 per cm, and no gap is given where it ends well below the cells' lowest transitions. The index is at 633 nm, from ε∞ in a finite field, with that spectrum's dispersion.", "check_against_measurements": {"summary": "Against measurements on dense films and bulk glasses of oxides and oxynitrides, this method's mean error, and its root-mean-square error in a change, were: density 1% low and 5% (45 cases); Young's modulus 18% low and 21% (29 cases); index 1% high and 3% (34 cases); dielectric constant κ 3% low and 37% (76 cases); Tauc gap 13% low and 23% (31 cases, and 1 with no value). Over amorphous materials of all sorts, they were 1% high and 2% for 50 bond lengths, and 1% high and 13% for 53 coordination numbers. No formation energy or thermal conductivity was compared.", "properties": {"density": {"bar": "met", "least_change_taken_as_resolved": "12%"}, "Young's modulus": {"bar": "missed, with an error in a change of 21% (23% among films), against a bar of 11% and 64% for predicting no change", "least_change_taken_as_resolved": "26%"}, "refractive index": {"bar": "missed, with an error in a change of 4.1% among films, against a bar of 3.5% and 19% for predicting no change", "least_change_taken_as_resolved": "7%"}, "dielectric constant κ": {"bar": "missed, with an error in a change of 37% (45% among films), against a bar of 15% and 90% for predicting no change", "least_change_taken_as_resolved": "57%"}, "Tauc gap": {"bar": "missed, with an error in a change of 23%, against a bar of 9% and 39% for predicting no change", "least_change_taken_as_resolved": "26%"}, "mean bond length": {"bar": "missed, with an error in a change of 2.7% among films, against a bar of 2% and 22% for predicting no change", "least_change_taken_as_resolved": "4%"}, "mean coordination number": {"bar": "missed, with an error in a change of 13% (15% among films), against a bar of 10% and 69% for predicting no change", "least_change_taken_as_resolved": "17%"}}}, "atoms_in_the_cell": {"Al": 34, "O": 61, "Zr": 5}, "density_g_per_cm3": 3.658, "youngs_modulus_gpa": 159.725, "mean_coordination": 5.051, "mean_bond_length_angstrom": 1.881, "formation_energy_ev_per_atom": -3.298, "static_dielectric_constant": 10.921, "refractive_index": 1.772, "tauc_gap_ev": 5.46, "bulk_modulus_gpa": 124.508, "shear_modulus_gpa": 62.092, "electronic_dielectric_constant": 3.084, "hse06_gap_between_levels_at_gamma_ev": 5.445, "failures": [], "structure_from_the_learned_potential": {"cubic_cell_side_angstrom": 10.222, "positions_angstrom": {"Al": [[4.736, 7.394, 6.983], [3.99, 2.943, 2.742], [2.525, 5.251, 1.235], [7.725, 4.785, 9.073], [5.738, 5.741, 1.864], [1.288, 1.058, 6.888], [3.334, 7.456, 3.673], [1.491, 5.861, 9.104], [6.365, 3.207, 1.351], [0.791, 0.797, 9.844], [2.504, 8.757, 8.442], [8.854, 2.473, 0.549], [1.798, 3.381, 4.938], [8.794, 6.961, 2.846], [1.278, 2.293, 2.36], [1.027, 6.066, 3.788], [7.994, 9.761, 4.315], [2.496, 3.336, 8.022], [6.078, 9.301, 1.612], [2.795, 9.661, 1.204], [4.384, 4.479, 5.697], [7.336, 4.29, 6.286], [0.437, 7.874, 1.249], [8.825, 0.26, 7.58], [5.942, 1.856, 5.042], [4.572, 7.353, 10.103], [9.959, 3.462, 8.271], [1.312, 6.189, 6.482], [5.463, 10.061, 7.343], [9.227, 1.91, 4.809], [7.851, 8.045, 10.032], [8.316, 4.387, 3.331], [7.07, 0.687, 9.425], [4.207, 1.357, 10.044]], "O": [[1.93, 7.127, 7.957], [6.27, 8.354, 6.609], [4.888, 0.751, 5.942], [8.373, 3.586, 4.878], [4.695, 2.646, 0.946], [7.305, 6.03, 5.846], [7.383, 9.726, 0.497], [4.564, 10.09, 1.384], [6.124, 7.646, 0.692], [5.013, 1.649, 3.583], [2.661, 1.381, 2.908], [3.189, 8.406, 10.075], [1.967, 7.277, 4.994], [0.94, 9.404, 0.681], [4.935, 6.91, 2.968], [8.324, 7.934, 4.292], [8.535, 8.884, 8.562], [3.508, 4.592, 7.222], [8.889, 9.386, 6.122], [1.088, 2.338, 8.603], [8.576, 4.089, 7.486], [0.302, 7.702, 3.062], [2.688, 8.94, 2.872], [7.973, 6.55, 8.891], [9.179, 1.117, 9.224], [2.459, 6.12, 2.797], [7.123, 2.177, 0.096], [9.801, 1.511, 6.534], [5.294, 0.286, 9.112], [2.558, 0.872, 0.126], [1.192, 6.418, 0.511], [9.618, 0.175, 3.908], [2.163, 2.493, 6.4], [1.293, 10.039, 8.192], [2.569, 4.593, 9.634], [1.818, 10.188, 5.49], [5.858, 3.502, 5.636], [0.183, 1.831, 1.097], [7.532, 1.173, 4.822], [6.509, 4.775, 0.335], [4.691, 6.234, 5.623], [0.828, 4.87, 7.804], [4.392, 8.544, 4.711], [10.088, 7.187, 6.249], [4.813, 6.602, 8.555], [9.194, 3.952, 9.837], [8.056, 3.172, 2.097], [3.439, 3.713, 4.398], [3.973, 2.583, 8.705], [8.907, 7.543, 1.157], [0.514, 2.615, 3.963], [9.726, 5.419, 3.103], [7.286, 5.932, 2.933], [3.942, 8.917, 7.447], [6.592, 9.235, 3.293], [6.307, 4.419, 7.987], [2.342, 3.667, 1.985], [1.159, 4.968, 5.198], [7.113, 0.682, 7.617], [4.211, 5.818, 0.752], [5.459, 4.135, 2.643]], "Zr": [[6.192, 7.347, 4.479], [8.26, 7.492, 7.013], [3.643, 0.164, 4.257], [4.733, 4.47, 9.163], [0.388, 8.84, 4.889]]}}, "structure_relaxed_by_dft": {"cubic_cell_side_angstrom": 10.217, "positions_angstrom": {"Al": [[4.719, 7.408, 6.966], [3.992, 2.939, 2.741], [2.527, 5.245, 1.232], [7.721, 4.784, 9.077], [5.739, 5.741, 1.852], [1.283, 1.047, 6.877], [3.336, 7.445, 3.671], [1.494, 5.862, 9.096], [6.357, 3.202, 1.354], [0.788, 0.805, 9.84], [2.5, 8.759, 8.44], [8.846, 2.472, 0.557], [1.797, 3.374, 4.942], [8.792, 6.956, 2.838], [1.28, 2.29, 2.358], [1.028, 6.058, 3.787], [7.987, 9.763, 4.294], [2.501, 3.32, 8.029], [6.065, 9.3, 1.609], [2.785, 9.661, 1.201], [4.386, 4.473, 5.698], [7.338, 4.29, 6.289], [0.436, 7.871, 1.246], [8.821, 0.264, 7.566], [5.941, 1.857, 5.037], [4.567, 7.345, 10.092], [9.963, 3.477, 8.288], [1.301, 6.193, 6.476], [5.464, 10.066, 7.34], [9.225, 1.907, 4.802], [7.847, 8.043, 10.029], [8.309, 4.384, 3.334], [7.089, 0.687, 9.417], [4.218, 1.339, 10.055]], "O": [[1.928, 7.131, 7.947], [6.262, 8.359, 6.609], [4.887, 0.751, 5.932], [8.375, 3.584, 4.881], [4.693, 2.634, 0.957], [7.311, 6.027, 5.842], [7.375, 9.721, 0.505], [4.556, 10.097, 1.367], [6.116, 7.634, 0.699], [5.012, 1.646, 3.578], [2.656, 1.373, 2.908], [3.182, 8.4, 10.072], [1.963, 7.271, 4.987], [0.93, 9.407, 0.683], [4.933, 6.904, 2.963], [8.318, 7.937, 4.267], [8.521, 8.888, 8.559], [3.516, 4.576, 7.226], [8.87, 9.375, 6.115], [1.082, 2.341, 8.612], [8.573, 4.069, 7.492], [0.304, 7.694, 3.055], [2.706, 8.935, 2.862], [7.968, 6.551, 8.89], [9.169, 1.11, 9.222], [2.457, 6.119, 2.79], [7.12, 2.185, 0.088], [9.795, 1.5, 6.521], [5.306, 0.283, 9.104], [2.556, 0.873, 0.117], [1.194, 6.42, 0.508], [9.617, 0.18, 3.901], [2.155, 2.488, 6.406], [1.282, 10.032, 8.188], [2.565, 4.588, 9.632], [1.819, 10.171, 5.49], [5.863, 3.502, 5.635], [0.181, 1.833, 1.099], [7.529, 1.176, 4.806], [6.507, 4.774, 0.338], [4.696, 6.224, 5.626], [0.831, 4.872, 7.799], [4.385, 8.521, 4.729], [10.077, 7.185, 6.238], [4.801, 6.609, 8.539], [9.189, 3.958, 9.848], [8.048, 3.164, 2.104], [3.44, 3.699, 4.406], [3.977, 2.573, 8.714], [8.904, 7.538, 1.152], [0.516, 2.612, 3.963], [9.72, 5.412, 3.108], [7.285, 5.927, 2.923], [3.936, 8.93, 7.449], [6.568, 9.243, 3.293], [6.307, 4.419, 7.983], [2.346, 3.661, 1.984], [1.164, 4.964, 5.199], [7.112, 0.694, 7.604], [4.211, 5.811, 0.747], [5.455, 4.141, 2.642]], "Zr": [[6.187, 7.347, 4.471], [8.246, 7.493, 7.009], [3.649, 0.158, 4.25], [4.733, 4.462, 9.156], [0.383, 8.835, 4.882]]}}, "run_times": ["melt and quench on the learned potential PET-MAD-S 1.6 (with VASP's single points, to correct its pressure), 6 runs (97 to 100 atoms): 5,887 to 7,781 s each on 4 vCPUs (AMD EPYC).", "r²SCAN+rVV10 relaxation in VASP, 6 runs (97 to 100 atoms): 169 to 332 s each on 16 vCPUs (AMD EPYC, Intel Xeon).", "r²SCAN response to a field in VASP, 4 runs (97 to 100 atoms): 637 to 1,024 s each on 16 vCPUs (AMD EPYC, Intel Xeon).", "r²SCAN+rVV10 force constants in VASP, 4 runs (97 to 100 atoms): 427 to 830 s each on 16 vCPUs (AMD EPYC).", "r²SCAN+rVV10 elastic constants in VASP, 6 runs (97 to 100 atoms): 725 to 1,047 s each on 16 vCPUs (AMD EPYC, Intel Xeon).", "HSE06 levels in VASP, 4 runs (97 to 100 atoms): 125 to 184 s each on 16 vCPUs (AMD EPYC, Intel Xeon).", "r²SCAN optical spectrum in VASP, 4 runs (97 to 100 atoms): 295 to 479 s each on 16 vCPUs (AMD EPYC, Intel Xeon)."]}